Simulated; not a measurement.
{"formula": "BaSrBiFeO6", "space_group": "F-43m", "property": "magnetocrystalline anisotropy and orbital moments", "method": {"name": "r²SCAN with spin–orbit coupling, in the projected form, by second variation", "program": "dft", "known_error": "On insulators with first-row d³ or high-spin d⁵ ions in our tests, it missed the measured anisotropy by up to 0.35 meV per magnetic atom. On eight of those in the DFT code, second variation missed by up to 0.13 meV, which was half of that crystal's measured value, and gave the wrong sign for one with a tiny anisotropy. r²SCAN has no unique form for spins that can tilt. On 60 random magnets with small cells, in the DFT code but with older PAW data and coarser k-meshes, the spin–orbit part in its multicollinear form, which we trust less, differed from the projected form's by a median of 21%, and had the other sign for 6. In the projected form, second variation came within 10% of self-consistent runs for 56 of the 58 of those that had both."}, "notes": ["These values belong to the calculated collinear order, which may well not be the real one, and another order would have others.", "With so heavy an element, second variation can be a third off a self-consistent result.", "None of the insulators with first-row d³ or high-spin d⁵ ions that we set against measurement had a measured anisotropy over 0.3 meV per magnetic atom. Where the calculated one was larger, PBE and r²SCAN have differed by as much as a factor of two or three.", "The anisotropy is for 0 K, and includes the dipolar energy. We haven't tested the orbital moments against measurements.", "The remaining notes are on the crystal's structure and ground state.", "In our tests on oxides, the gap in r²SCAN with a U missed measured ones by 0.5 eV on average, and was about as often too wide as too narrow.", "r²SCAN+U can choose the wrong magnetic order, or give one to a crystal that really has none."], "caution": "The crystal's structure or ground state is in some doubt; see the notes after the results.", "values": {"anisotropy_constant_MJ_per_m3": -1.14, "anisotropy_energy_meV_per_magnetic_atom": -0.98, "easy_plane_at_right_angles_to": "c", "direction_is_clear_of_the_known_error": true, "orbital_moments_μB": {"spins along c": {"Fe": 0.016}, "spins along a": {"Fe": 0.015}}}, "structure": {"cell": {"a": 8.191}, "sites": [["Ba", "4a", 0, 0, 0], ["Sr", "4b", 0.5, 0.5, 0.5], ["Bi", "4c", 0.25, 0.25, 0.25], ["Fe", "4d", 0.75, 0.75, 0.75], ["O", "24g", 0.5055, 0.25, 0.25]], "relaxed_in": "r²SCAN+U (U = 2.5 eV on Fe)", "starting_structure": "a calculated one from the Materials Project"}, "ground_state": {"method": "r²SCAN+U", "program": "dft", "energy_above_hull_meV_per_atom": 21, "magnetic_order": "antiferromagnetic"}, "notes_on_the_results": {"notes": ["In the calculated order, spins are opposed in 2/3 of the Fe–Fe pairs at 5.79 Å and in none at 8.19 Å. The real crystal's pattern can be another.", "Spin–orbit coupling is added to the collinear state by second variation. In r²SCAN the spin moments within atomic spheres are Fe ±3.78; O ±0.07 and ±0.02 μB. This calculation leaves out the U, so its moments and gap differ from the ground state's. Without spin–orbit coupling, and on a rough k-mesh, the gap is about 0.2 eV.", "The spins lie in the plane at right angles to c. Along c they cost 0.98 meV per magnetic atom more, so K = −1.14 MJ/m³. The order has less symmetry than the crystal, and this is for the domain whose spins are reversed by the shortest step along [011] and kept by that along [110].", "In meV per magnetic atom, the energy along a less that along c is made of −0.94 from spin–orbit coupling in second variation and −0.04 from the dipolar fields between the atoms (without a sample's shape). Half the change in each element's spin–orbit energy is Ba +0.00, Sr +0.00, Bi −0.82, Fe −0.15, O +0.00. That splits what two elements cause together equally between them, and would add up to the first part if second order were exact.", "Orbital moments are means over a site's atoms, projected on orthogonalised (Löwdin) atomic orbitals, in second variation, and positive where parallel to the atom's spin.", "The dipolar part is summed over the spin density of the run without spin–orbit coupling. It leaves out each atom's field on itself, taking an atom to be all the points that lie nearest to it.", "In its projected form, r²SCAN sees the spin density only along the direction that is being tested, so a tilt of the spins away from that direction has no exchange field.", "The finest k-mesh has 512 points, with a smearing of 0.05 eV. The directions are compared by their free energies at that smearing. The PAW data and the cutoff, of 594 eV, are the defaults of the DFT code.", "The remaining notes are on the crystal's structure and ground state.", "In its magnetic order, a distortion strains the crystal by up to 0.2%, which is averaged out in the structure that is given."]}, "run_times": {"this_property": ["r²SCAN single point (20 atoms, 64 k-points, spin-polarised): 30 s on 4 vCPUs (Intel Xeon).", "NumPy and SciPy, dipolar sum over the spin density: 15 s on 4 vCPUs (Intel Xeon).", "r²SCAN single point with force-theorem magnetic anisotropy, continued from the converged state, 2 runs (20 atoms, 64 k-points, spin-polarised): 95 s and 3.9 min (512-point k-mesh for the non-self-consistent bands) on 4 vCPUs (Intel Xeon).", "Together these used 25 vCPU-minutes."]}}